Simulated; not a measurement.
{"formula": "Ag2BeSnSe4", "space_group": "I-4", "property": "point defect", "of": {"defect": "interstitial H"}, "method": {"name": "HSE06 supercell at one k-point, with the atoms held where r²SCAN+rVV10 left them after a search in PBEsol, and corrected for its size", "program": "VASP 6.6.1, with our DFT code for the band gap and the permittivities, and pydefect 0.10.1 for the correction", "known_error": "Hydrogen's levels were 0.09 eV from measured ones on average in eight semiconductors."}, "notes": ["Charges from +1 to −1 were calculated, in a supercell of 48 atoms whose images lie 10.9 Å apart. There, at one mean-value k-point, away from Γ, VASP relaxed ten defect structures with PBEsol, and then, with r²SCAN+rVV10, the best at each charge that the defect held. A relaxation stops, often at its first step in the second functional, once it is predicted to gain under 4 meV more in the first or 8 meV in the second, and that gain is counted. One that runs out of steps may have up to 50 meV left. The size correction (after Kumagai and Oba) uses a static permittivity of 10.9 to 11.1 by axis.", "Only its likeliest places were calculated, so a lower one may have been missed. Only the nearest neighbours are listed, so longer bonds may be left out.", "The remaining notes are on the crystal's structure and ground state.", "r²SCAN+rVV10 puts Cu's and Ag's filled d levels too high, so such a compound's gap is typically 0.6 to 1.1 eV too narrow, and can close."], "caution": "Some of these results are doubtful; see the notes after them.", "structure": {"cell": {"a": 5.965, "c": 10.844}, "sites": [["Ag", "2a", 0, 0, 0], ["Ag", "2c", 0, 0.5, 0.25], ["Be", "2b", 0, 0, 0.5], ["Sn", "2d", 0, 0.5, 0.75], ["Se", "8g", 0.2159, 0.227, 0.6127]], "relaxed_in": "r²SCAN+rVV10", "starting_structure": "a calculated one from the Alexandria database"}, "values": {"host_band_gap_eV": 1.43}, "ground_state": {"method": "r²SCAN+rVV10", "program": "our DFT code", "energy_above_hull_meV_per_atom": 15, "magnetic_order": "none"}, "notes_on_the_results": {"notes": ["VASP then ran HSE06 on three of the defect's structures and on the perfect cell, with the atoms held. Those are the states that were stable in r²SCAN or might become so, and the hybrid hasn't tested any other charge. The valence-band top is the perfect cell's highest level, moved by r²SCAN's step from its k-point to the true top, and the gap of 1.4 eV is HSE06's by our DFT code. These values leave out spin–orbit coupling, which narrows the ground state's gap by 0.04 eV.", "As the Fermi level rises through the gap, the defect's charge seems to go from +1 to −1. (+1/−1) isn't settled: at a charge of 0, the search for a trapped electron found only one that has at most a quarter of its orbital on any one atom, and whose depth this method can't give. Whatever that state's energy, the charges +1 and −1 cross 1.33 eV above the valence-band top and 0.11 eV below the conduction-band bottom, so the donor level is at least that deep. The charge of −1 may not be stable at all, since the state at a charge of 0 may lie lower.", "Counting from the valence-band top, the study from r²SCAN+rVV10's energies, in the same gap, has (+1/−1) unsettled at 1.16 eV.", "At a charge of +1, it has 1 Se at 1.52 Å. At a charge of −1, it has 1 Sn at 1.79 Å.", "These further numbers aren't settled. By HSE06's own states, at +1, 0 and −1, (+1/0) lies 0.47 eV inside the conduction band."]}, "run_times": {"this_property": ["Our DFT code, r²SCAN single point, 2 runs (8 atoms): 10 s (4×4×4 k-mesh) and 19 s (200 k-points) on 4 vCPUs (AMD EPYC).", "Our DFT code, r²SCAN single point with band energies, 3 runs (8 atoms): from 12 s (5×5×5 k-mesh, bands at 4 k-points) to 32 s (128 k-points, bands at 97 k-points) on 4 vCPUs (AMD EPYC), summing to 59 s.", "Our DFT code, HSE06 single point with band energies (8 atoms, 75 k-points, bands at 2 k-points): 68 s on 16 vCPUs (AMD EPYC).", "Our DFT code, r²SCAN DFPT Γ-point phonons, permittivity and Born charges with their ground state (8 atoms, 128 k-points, 9×9×9 k-mesh for the density and further k-points of its own for the field's response): 1.9 min on 16 vCPUs (AMD EPYC).", "pydefect, finite-size charge corrections, 16 runs: 2 to 3 s each on 4 vCPUs, summing to 37 s.", "Its runs, timed or not, include those on the perfect crystal, and the semilocal search for the defect's structures."]}}